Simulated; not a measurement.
{"formula": "Sr2AgTe3", "space_group": "Cmcm", "property": "optical response and colour of a metal", "method": {"name": "r²SCAN+rVV10", "program": "dft", "known_error": "In our tests on 21 metals, its reflectance near 633 nm missed the measured one by 4 percentage points in the median, but by 19 to 28 in copper, TiN and AuAl₂, and in an earlier test by 38 in VN."}, "notes": ["The spectrum is that of independent particles, without local fields or spin–orbit coupling. The free electrons' damping isn't calculated, but taken as 0.1 eV. The transitions between bands are smeared by 0.1 eV, and their lifetimes, which would smooth peaks and dips, are left out.", "A reflectance is a flat surface's at normal incidence, and the colour is that of its mirror reflection in daylight. They and ε are means over polarisations. The film is free-standing and has that mean ε, and the sunlight is AM1.5G. The sphere is far smaller than the wavelength, and a value for a range is a mean over photon energy. The dip is the lowest clear local minimum from 390 to 750 nm, and its place is only rough.", "The lowest plasmon is taken as the first energy at which ε₁ rises through zero with an ε₂ under 2, or under 5 if that zero is sharp. The strongest peak of energy loss can lie far higher. Over 8 eV ε₁ often grazes zero, so the plasmon can be many eV wide, and another zero could have counted. Its energy hasn't been tested against measurement."], "values": {"unscreened_plasma_energy_of_free_electrons_eV": 1.85, "least_unscreened_plasma_energy_over_polarisations_eV": 1.31, "polarisation_of_plasmon_and_onset": "along a", "lowest_plasmon_eV": 13.12, "interband_onset_eV": null, "reflectance_percent": {"450 nm": 20, "550 nm": 13, "633 nm": 9, "650 nm": 8}, "permittivity_at_633_nm": {"ε1": 3.2, "ε2": 0.87}, "dip_in_reflectance": {"wavelength_nm": 680, "reflectance_percent": 8}, "interband_ε2": {"0.5 eV": 13, "0.75 eV": 13, "1 eV": 12, "1.25 eV": 6.3, "1.5 eV": 2.3, "2 eV": 0.77, "3 eV": 0.55, "5 eV": 7.9}, "colour_CIELAB": {"L*": 43, "a*": -2, "b*": -15, "C*": 15}, "sunlight_absorbed_by_an_opaque_piece_percent": 74, "daylight_through_a_10_nm_film_percent": 91, "width_of_hyperbolic_range_eV": 0.0, "absorption_of_a_small_sphere_in_water_um2_per_um3": {"400 to 700 nm": 2.2, "700 to 1350 nm": 16}, "mean_interband_ε2_from_800_to_2500_nm": 9.2}, "structure": {"cell": {"a": 4.526, "b": 14.405, "c": 12.125}, "sites": [["Ag", "4c", 0, 0.4692, 0.25], ["Sr", "4a", 0, 0, 0], ["Sr", "4c", 0, 0.7538, 0.25], ["Te", "4c", 0, 0.0821, 0.25], ["Te", "8f", 0, 0.3434, 0.0731]], "relaxed_in": "r²SCAN+rVV10", "starting_structure": "a calculated one from the Alexandria database"}, "ground_state": {"method": "r²SCAN+rVV10", "program": "dft", "energy_above_hull_meV_per_atom": 121, "magnetic_order": "none"}, "notes_on_the_results": {"notes": ["The free electrons' plasma energy is 1.85 eV (2.2 along a, 1.9 along b and 1.3 along c). The plasmon is given for light polarised along a, where the crystal conducts best. That polarisation's ε₁ first rises through zero at 0.66 eV, but with an ε₂ of 13 that is too damped to count as a plasmon. The lowest zero that is sharp, or has little loss, is the plasmon at 13.12 eV. By axis, the lowest plasmons are: none under 8 eV (a zero at 0.66 eV is too damped) along a, none under 8 eV (a zero at 0.54 eV is too damped) along b and 1.56 eV (a zero at 0.23 eV is too damped) along c.", "Up to 8 eV, the mean ε₂ of the transitions between bands has local peaks of 15 at 0.8 eV and 10 at 4.2 eV. For light polarised along a, the ε₂ of the transitions between bands is already over 1 at 0.3 eV, the lowest energy that is looked at, so no onset is given. But it falls under 1 higher up. Counting only energies below 5 eV, it stays there longest from 1.71 eV, and that stretch ends at 3.29 eV. A clear window, in which it stays under 1 just above the plasmon, is looked for only where the plasmon lies under 5 eV.", "At 633 nm, depending on the polarisation, it reflects 11% along a, 8% along b and 8% along c, a contrast of 2 points by the unrounded values.", "Between 0.5 and 5 eV, a small sphere of it in water absorbs with its most prominent peak at 1.44 eV, where its cross-section for each volume is 26 μm² per μm³ and ε is −2.6 + 4.0i for the polarisation that absorbs most. By 5 eV that cross-section has risen further, to 46. The sphere's plasmon needs ε₁ near −3.5 and a small ε₂.", "From 5.79 eV to 6.33 eV, ε₁ is negative for one polarisation and positive for another, and that is the widest of several such stretches. But to count as hyperbolic it has to be larger in size than ε₂ in both, and no such range is 0.05 eV wide. Within that stretch it comes nearest at 6.08 eV, where ε is −0.47 + 7.6i along a, −0.18 + 6.8i along b and 0.40 + 6.6i along c."]}, "run_times": {"this_property": ["r²SCAN+rVV10 single point with independent-particle optics (12 atoms, 180 k-points, 90-point k-mesh for the optics, 214 bands, k·p interpolation between the k-points): 38 s on 16 vCPUs (AMD EPYC)."]}}